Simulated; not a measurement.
{"formula": "K2Y2NpS6", "space_group": "C2/m", "property": "orbital make-up of the electronic states", "method": {"name": "r²SCAN+rVV10, with Löwdin's projections of the states", "program": "our DFT code", "known_error": "In our tests on 61 crystals, our DFT code and VASP agreed within 0.05 eV on a centre and 1 point on a share nine times in ten, but another choice of orbitals often changes a share by 10 to 60% of itself, and typically moves a centre by 0.1 eV, or by 0.3 for an early metal's d and 0.7 for a metal's p."}, "notes": ["Our DFT code projects the states on free atoms' orbitals, made orthogonal by Löwdin's method, and our own script averages over energy, so counts and shares are approximate.", "A shell's centre is the mean energy of the middle 80% of its filled states, over all its element's atoms, and its marks are the means around their 10% and 90% points. Its count includes its share of the bonds, so a formally empty shell has one too.", "Energies are from the valence-band top, and states are counted down to −12 eV, or −17 for K 3p, Y 4d, Np 6d and S 3p. A shell may have gaps between its marks, so its centre is a mean and needn't be a level. Weight in a distant band can pull a mark far out, and the centre too.", "In reality the 5f states of Np are much changed by spin–orbit coupling and by correlation, which are left out, so their figures are only a rough guide.", "The shares of the highest filled and the lowest empty state are means over any states that are degenerate with them. Those within 0.3 eV can differ, since a flatter band nearby can outweigh that state.", "The rest of the states lies in shells that aren't named, such as most elements' outer s, or in no orbital, as between the atoms. Most metals' empty p shells aren't projected on, so their neighbours' counts and shares take in part of that weight.", "The d shells of Y and Np are wide enough to take in part of the neighbours' states, so their weight in the filled states can be too high.", "The remaining notes are on the crystal's structure and ground state.", "A partly filled 5f shell has several states in r²SCAN, and a calculation can end in one that is up to 0.1 eV per atom above the lowest, with another gap and another ranking of the magnetic orders.", "The ground state's moments on neptunium are the spins alone, without the orbital moments that spin–orbit coupling brings. The real moments on neptunium, and their order, may be quite different, or they may vanish.", "r²SCAN puts the filled 5f levels of neptunium too high and the empty ones too low, so the real gap may be much wider than r²SCAN's.", "With spin–orbit coupling a gap in r²SCAN+rVV10 is usually too narrow, so it needn't be nearer the real one than the gap without.", "r²SCAN+rVV10 can choose the wrong magnetic order, or give one to a crystal that really has none."], "values": {"filled_shells": {"K 3p": {"electrons_per_atom": 6.0, "centre_eV": -13.07, "lower_mark_eV": -13.2, "upper_mark_eV": -12.8}, "Y 4d": {"electrons_per_atom": 1.7, "centre_eV": null, "lower_mark_eV": null, "upper_mark_eV": -1.4}, "Np 6d": {"electrons_per_atom": 2.3, "centre_eV": null, "lower_mark_eV": null, "upper_mark_eV": -1.7}, "Np 5f": {"electrons_per_atom": 3.9, "centre_eV": -0.52, "lower_mark_eV": -1.8, "upper_mark_eV": -0.1}, "S 3p": {"electrons_per_atom": 4.8, "centre_eV": -1.84, "lower_mark_eV": -2.9, "upper_mark_eV": -0.9}}, "shares_within_0.3_eV_of_the_valence_band_top_percent": {"Np 5f": 78, "S 3p": 19, "Y 4d": 2, "the rest": 1}, "shares_within_0.3_eV_of_the_conduction_band_bottom_percent": {"Np 5f": 78, "S 3p": 11, "Y 4d": 8, "the rest": 3}, "shares_of_the_highest_filled_state_percent": {"Np 5f": 75, "S 3p": 23, "Y 4d": 1, "the rest": 1}, "shares_of_the_lowest_empty_state_percent": {"Np 5f": 79, "Y 4d": 12, "S 3p": 6, "the rest": 3}}, "structure": {"cell": {"a": 6.928, "b": 11.978, "c": 7.736, "beta": 107.57}, "sites": [["K", "4g", 0, 0.1689, 0], ["Y", "4h", 0, 0.3339, 0.5], ["Np", "2c", 0, 0, 0.5], ["S", "4i", 0.2597, 0, 0.301], ["S", "8j", 0.2304, 0.1652, 0.6989]], "relaxed_in": "r²SCAN+rVV10", "starting_structure": "a calculated one from the Alexandria database"}, "ground_state": {"method": "r²SCAN+rVV10", "program": "our DFT code", "energy_above_hull_meV_per_atom": 15, "magnetic_order": "antiferromagnetic"}, "notes_on_the_results": {"notes": ["Part of Y 4d lies far down, among the s bands, which pull its lower mark down to −11.4 eV, and can pull its centre too, which comes out at −3.10 eV, so neither is given as a value.", "Part of Np 6d lies far down, among the s bands, which pull its lower mark down to −11.6 eV, and can pull its centre too, which comes out at −3.96 eV, so neither is given as a value.", "The highest energy at which K 3p holds most of the states is −12.91 eV, and the next band begins 0.60 eV above that."]}, "run_times": {"this_property": ["Our DFT code, r²SCAN+rVV10 single point with density of states (22 atoms, 48 k-points, 360-point k-mesh for the density of states, spin-polarised): 3.3 min on 16 vCPUs (Intel Xeon)."]}}